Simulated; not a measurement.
{"series": "Crystals in Pm-3m with 1 Ba and 1 X in the primitive cell: Hall coefficients", "what_changes": "the element X, and at times its site or the structure's type", "about": "These values are gathered from the members' own records, and the series may have further members that aren't given here. A pair of members is compared in the methods that have both. The methods disagree on it if two put it in opposite orders, each by more than any stated margin, and it's otherwise too close to tell if one is within that margin. Signs are counted likewise. A percentage is null where the mean size is within the margin. Agreement between methods doesn't show that they're right.", "quantities": [{"quantity": "the mean weak-field Hall coefficient at 295 K, for equal mean free paths, in 1e-10 m³/C", "methods_and_checks": ["Plane-wave PAW DFT, on perfect crystals at zero pressure, some of which may really be disordered, or stable only at another pressure or temperature. The main method is r²SCAN. Every method takes the main one's 0 K lattice. The transport is semiclassical, and the scattering isn't calculated: all states are assumed to have equal paths. The mean is a third of the Hall tensor's trace, and is negative for electrons. Our Hall coefficients missed their lab check, which was fixed beforehand for equal paths. In 15 nonmagnetic compounds at room temperature, two of them silicides and none an aluminide, the main method's differed from the measured ones by a median 59%, with one sign wrong, and 5 of 14 elements' signs were wrong too. For equal times the compounds' differed by 57%, with no sign wrong. With the phonons' own scattering they differed by 39%, with no sign wrong, in the 14 that gave a value. Most of the measurements are of films or were read off figures, and three doubtful ones were left out. Other studies of three of our worst misses, which we looked for only afterwards, differ from those used by up to tenfold and lie nearer to ours, so these figures may overstate our errors up to twofold."], "members": [{"member": "BaCd (Pm-3m)", "note": "In HSE06 the program warned of a possible lower state, with a gap or unpaired spins, though true metals can get that warning too. None was searched for.", "r²SCAN": 1.84, "PBEsol": 2.17, "LAK": 1.82, "HSE06": 1.97, "r²SCAN with spin–orbit coupling": 1.82}, {"member": "BaHg (Pm-3m)", "note": "In HSE06 the program warned of a possible lower state, with a gap or unpaired spins, though true metals can get that warning too. None was searched for. The mean Hall coefficient's sign depends on the scattering: r²SCAN's for equal paths is the opposite of that for equal times, and so may be wrong.", "r²SCAN": 1.62, "PBEsol": 1.89, "LAK": 1.64, "HSE06": 1.74, "r²SCAN with spin–orbit coupling": 1.59}], "agreement": {"margin": 0.05, "all methods": {"on_each_member's_sign": {"agree": 2, "disagree": 0}, "on_each_pair's_order": {"agree": 1, "disagree": 0}}, "PBEsol against r²SCAN": {"on_each_member's_sign": {"agree": 2, "disagree": 0}, "on_each_pair's_order": {"agree": 1, "disagree": 0}, "mean_difference": 0.3, "mean_absolute_difference_as_percent_of_the_mean_size": 17.3, "mean_absolute_difference_in_changes_between_members_as_percent_of_their_mean_size": 27.3}, "LAK against r²SCAN": {"on_each_member's_sign": {"agree": 2, "disagree": 0}, "on_each_pair's_order": {"agree": 1, "disagree": 0}, "mean_difference": 0.0, "mean_absolute_difference_as_percent_of_the_mean_size": 1.2, "mean_absolute_difference_in_changes_between_members_as_percent_of_their_mean_size": 18.2}, "HSE06 against r²SCAN": {"on_each_member's_sign": {"agree": 2, "disagree": 0}, "on_each_pair's_order": {"agree": 1, "disagree": 0}, "mean_difference": 0.125, "mean_absolute_difference_as_percent_of_the_mean_size": 7.2, "mean_absolute_difference_in_changes_between_members_as_percent_of_their_mean_size": 4.5}, "r²SCAN with spin–orbit coupling against r²SCAN": {"on_each_member's_sign": {"agree": 2, "disagree": 0}, "on_each_pair's_order": {"agree": 1, "disagree": 0}, "mean_difference": -0.025, "mean_absolute_difference_as_percent_of_the_mean_size": 1.4, "mean_absolute_difference_in_changes_between_members_as_percent_of_their_mean_size": 4.5}}}, {"quantity": "the mean weak-field Hall coefficient at 295 K, for equal relaxation times, in 1e-10 m³/C", "methods_and_checks": ["Plane-wave PAW DFT, on perfect crystals at zero pressure, some of which may really be disordered, or stable only at another pressure or temperature. The main method is r²SCAN. Every method takes the main one's 0 K lattice. The transport is semiclassical, and the scattering isn't calculated: all states are assumed to have equal times. The mean is a third of the Hall tensor's trace, and is negative for electrons. Our Hall coefficients missed their lab check, which was fixed beforehand for equal paths. In 15 nonmagnetic compounds at room temperature, two of them silicides and none an aluminide, the main method's differed from the measured ones by a median 59%, with one sign wrong, and 5 of 14 elements' signs were wrong too. For equal times the compounds' differed by 57%, with no sign wrong. With the phonons' own scattering they differed by 39%, with no sign wrong, in the 14 that gave a value. Most of the measurements are of films or were read off figures, and three doubtful ones were left out. Other studies of three of our worst misses, which we looked for only afterwards, differ from those used by up to tenfold and lie nearer to ours, so these figures may overstate our errors up to twofold."], "members": [{"member": "BaCd (Pm-3m)", "note": "In HSE06 the program warned of a possible lower state, with a gap or unpaired spins, though true metals can get that warning too. None was searched for.", "r²SCAN": -0.048, "PBEsol": 0.635, "LAK": -0.103, "HSE06": 0.372, "r²SCAN with spin–orbit coupling": -0.11}, {"member": "BaHg (Pm-3m)", "note": "In HSE06 the program warned of a possible lower state, with a gap or unpaired spins, though true metals can get that warning too. None was searched for. The mean Hall coefficient's sign depends on the scattering: r²SCAN's for equal paths is the opposite of that for equal times, and so may be wrong.", "r²SCAN": -0.568, "PBEsol": 0.004, "LAK": -0.645, "HSE06": -0.262, "r²SCAN with spin–orbit coupling": -0.815}], "agreement": {"margin": 0.05, "all methods": {"on_each_member's_sign": {"agree": 0, "disagree": 1, "too_close_to_tell": 1}, "on_each_pair's_order": {"agree": 1, "disagree": 0}}, "PBEsol against r²SCAN": {"on_each_member's_sign": {"agree": 0, "disagree": 0, "too_close_to_tell": 2}, "on_each_pair's_order": {"agree": 1, "disagree": 0}, "mean_difference": 0.627, "mean_absolute_difference_as_percent_of_the_mean_size": 203.7, "mean_absolute_difference_in_changes_between_members_as_percent_of_their_mean_size": 21.3}, "LAK against r²SCAN": {"on_each_member's_sign": {"agree": 1, "disagree": 0, "too_close_to_tell": 1}, "on_each_pair's_order": {"agree": 1, "disagree": 0}, "mean_difference": -0.066, "mean_absolute_difference_as_percent_of_the_mean_size": 21.4, "mean_absolute_difference_in_changes_between_members_as_percent_of_their_mean_size": 4.2}, "HSE06 against r²SCAN": {"on_each_member's_sign": {"agree": 1, "disagree": 0, "too_close_to_tell": 1}, "on_each_pair's_order": {"agree": 1, "disagree": 0}, "mean_difference": 0.363, "mean_absolute_difference_as_percent_of_the_mean_size": 117.9, "mean_absolute_difference_in_changes_between_members_as_percent_of_their_mean_size": 21.9}, "r²SCAN with spin–orbit coupling against r²SCAN": {"on_each_member's_sign": {"agree": 1, "disagree": 0, "too_close_to_tell": 1}, "on_each_pair's_order": {"agree": 1, "disagree": 0}, "mean_difference": -0.154, "mean_absolute_difference_as_percent_of_the_mean_size": 50.2, "mean_absolute_difference_in_changes_between_members_as_percent_of_their_mean_size": 35.6}}}, {"quantity": "the mean weak-field Hall coefficient at 295 K, for the phonons' own scattering, in 1e-10 m³/C", "methods_and_checks": ["Plane-wave PAW DFT, on perfect crystals at zero pressure, some of which may really be disordered, or stable only at another pressure or temperature. The main method is r²SCAN. The linearised Boltzmann equation was solved at 295 K, at each functional's own 0 K lattice and without spin–orbit coupling, with harmonic phonons and their couplings from density-functional perturbation theory. It leaves out thermal expansion, anharmonicity, defects and all other scattering. The mean is a third of the Hall tensor's trace, and is negative for electrons. Our Hall coefficients missed their lab check, which was fixed beforehand for equal paths. In 15 nonmagnetic compounds at room temperature, two of them silicides and none an aluminide, the main method's differed from the measured ones by a median 59%, with one sign wrong, and 5 of 14 elements' signs were wrong too. For equal times the compounds' differed by 57%, with no sign wrong. With the phonons' own scattering they differed by 39%, with no sign wrong, in the 14 that gave a value. Most of the measurements are of films or were read off figures, and three doubtful ones were left out. Other studies of three of our worst misses, which we looked for only afterwards, differ from those used by up to tenfold and lie nearer to ours, so these figures may overstate our errors up to twofold."], "members": [{"member": "BaCd (Pm-3m)", "note": "In HSE06 the program warned of a possible lower state, with a gap or unpaired spins, though true metals can get that warning too. None was searched for.", "r²SCAN": 0.632, "PBEsol": 1.14, "RPBE": 2.03}, {"member": "BaHg (Pm-3m)", "note": "In HSE06 the program warned of a possible lower state, with a gap or unpaired spins, though true metals can get that warning too. None was searched for.", "r²SCAN": 0.235, "PBEsol": 0.568, "RPBE": 1.42}], "agreement": {"margin": 0.05, "all methods": {"on_each_member's_sign": {"agree": 2, "disagree": 0}, "on_each_pair's_order": {"agree": 1, "disagree": 0}}, "PBEsol against r²SCAN": {"on_each_member's_sign": {"agree": 2, "disagree": 0}, "on_each_pair's_order": {"agree": 1, "disagree": 0}, "mean_difference": 0.42, "mean_absolute_difference_as_percent_of_the_mean_size": 97.0, "mean_absolute_difference_in_changes_between_members_as_percent_of_their_mean_size": 44.1}, "RPBE against r²SCAN": {"on_each_member's_sign": {"agree": 2, "disagree": 0}, "on_each_pair's_order": {"agree": 1, "disagree": 0}, "mean_difference": 1.29, "mean_absolute_difference_as_percent_of_the_mean_size": 297.9, "mean_absolute_difference_in_changes_between_members_as_percent_of_their_mean_size": 53.7}}}, {"quantity": "the transverse magnetoresistance at 295 K, in 10 T and for a path of 10 nm, in %", "methods_and_checks": ["Plane-wave PAW DFT, on perfect crystals at zero pressure, some of which may really be disordered, or stable only at another pressure or temperature. The main method is r²SCAN. Every method takes the main one's 0 K lattice. The transport is semiclassical, and the scattering isn't calculated: all states are assumed to have equal paths. It's a mean over three axes at right angles, and has no lab check."], "members": [{"member": "BaCd (Pm-3m)", "note": "In HSE06 the program warned of a possible lower state, with a gap or unpaired spins, though true metals can get that warning too. None was searched for.", "r²SCAN": 0.39, "PBEsol": 0.41, "LAK": 0.4, "HSE06": 0.42, "r²SCAN with spin–orbit coupling": 0.39}, {"member": "BaHg (Pm-3m)", "note": "In HSE06 the program warned of a possible lower state, with a gap or unpaired spins, though true metals can get that warning too. None was searched for.", "r²SCAN": 0.36, "PBEsol": 0.38, "LAK": 0.36, "HSE06": 0.39, "r²SCAN with spin–orbit coupling": 0.39}], "agreement": {"margin": 0.01, "all methods": {"on_each_member's_sign": {"agree": 2, "disagree": 0}, "on_each_pair's_order": {"agree": 0, "disagree": 0, "too_close_to_tell": 1}}, "PBEsol against r²SCAN": {"on_each_member's_sign": {"agree": 2, "disagree": 0}, "on_each_pair's_order": {"agree": 1, "disagree": 0}, "mean_difference": 0.02, "mean_absolute_difference_as_percent_of_the_mean_size": 5.3, "mean_absolute_difference_in_changes_between_members_as_percent_of_their_mean_size": 0.0}, "LAK against r²SCAN": {"on_each_member's_sign": {"agree": 2, "disagree": 0}, "on_each_pair's_order": {"agree": 1, "disagree": 0}, "mean_difference": 0.005, "mean_absolute_difference_as_percent_of_the_mean_size": 1.3, "mean_absolute_difference_in_changes_between_members_as_percent_of_their_mean_size": 33.3}, "HSE06 against r²SCAN": {"on_each_member's_sign": {"agree": 2, "disagree": 0}, "on_each_pair's_order": {"agree": 1, "disagree": 0}, "mean_difference": 0.03, "mean_absolute_difference_as_percent_of_the_mean_size": 8.0, "mean_absolute_difference_in_changes_between_members_as_percent_of_their_mean_size": 0.0}, "r²SCAN with spin–orbit coupling against r²SCAN": {"on_each_member's_sign": {"agree": 2, "disagree": 0}, "on_each_pair's_order": {"agree": 0, "disagree": 0, "too_close_to_tell": 1}, "mean_difference": 0.015, "mean_absolute_difference_as_percent_of_the_mean_size": 4.0, "mean_absolute_difference_in_changes_between_members_as_percent_of_their_mean_size": 100.0}}}]}